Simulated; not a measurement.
{"formula": "Ba2AgAu4Sn3", "space_group": "P-4m2", "property": "optical response and colour of a metal", "method": {"name": "r²SCAN", "program": "dft", "known_error": "In our tests on 21 metals, its reflectance near 633 nm missed the measured one by 4 percentage points in the median, but by 19 to 28 in copper, TiN and AuAl₂, and in an earlier test by 38 in VN."}, "notes": ["The spectrum is that of independent particles, without local fields or spin–orbit coupling. The free electrons' damping isn't calculated, but taken as 0.1 eV. The transitions between bands are smeared by 0.1 eV, and their lifetimes, which would smooth peaks and dips, are left out.", "A reflectance is a flat surface's at normal incidence, and the colour is that of its mirror reflection in daylight. They and ε are means over polarisations. The film is free-standing and has that mean ε, and the sunlight is AM1.5G. The sphere is far smaller than the wavelength, and a value for a range is a mean over photon energy.", "r²SCAN puts the filled d bands of Au too high, so any transitions from them begin too low, in a true metal by some tenths of an eV.", "The lowest plasmon is taken as the first energy at which ε₁ rises through zero with an ε₂ under 2, or under 5 if that zero is sharp. The strongest peak of energy loss can lie far higher. Over 8 eV ε₁ often grazes zero, so the plasmon can be many eV wide, and another zero could have counted. Its energy hasn't been tested against measurement."], "values": {"unscreened_plasma_energy_of_free_electrons_eV": 4.15, "least_unscreened_plasma_energy_over_polarisations_eV": 3.06, "polarisation_of_plasmon_and_onset": "across c", "lowest_plasmon_eV": 10.59, "interband_onset_eV": null, "reflectance_percent": {"450 nm": 51, "550 nm": 62, "633 nm": 57, "650 nm": 56}, "permittivity_at_633_nm": {"ε1": -0.66, "ε2": 21}, "interband_ε2": {"0.5 eV": 67, "0.75 eV": 31, "1 eV": 20, "1.25 eV": 17, "1.5 eV": 19, "2 eV": 21, "3 eV": 7.8, "5 eV": 5.9}, "plasmonic_quality_−ε1/ε2_at_633_nm": 0.03, "colour_CIELAB": {"L*": 82, "a*": -6, "b*": 8, "C*": 10}, "sunlight_absorbed_by_an_opaque_piece_percent": 41, "daylight_through_a_10_nm_film_percent": 24, "width_of_hyperbolic_range_eV": 0.0, "absorption_of_a_small_sphere_in_water_um2_per_um3": {"400 to 700 nm": 22, "700 to 1350 nm": 6.9}, "mean_interband_ε2_from_800_to_2500_nm": 27}, "structure": {"cell": {"a": 4.853, "c": 10.961}, "sites": [["Ba", "2g", 0, 0.5, 0.25], ["Ag", "1a", 0, 0, 0], ["Au", "1c", 0.5, 0.5, 0.5], ["Au", "1d", 0, 0, 0.5], ["Au", "2g", 0, 0.5, 0.8743], ["Sn", "1b", 0.5, 0.5, 0], ["Sn", "2g", 0, 0.5, 0.6251]], "relaxed_in": "r²SCAN", "starting_structure": "a calculated one from the Alexandria database"}, "ground_state": {"method": "r²SCAN", "program": "dft", "energy_above_hull_meV_per_atom": 4, "magnetic_order": "none"}, "notes_on_the_results": {"notes": ["The free electrons' plasma energy is 4.15 eV (4.6 across c and 3.1 along c). The plasmon is given for light polarised across c, where the crystal conducts best. That polarisation's ε₁ first rises through zero at 1.33 eV, but with an ε₂ of 18 that is too damped to count as a plasmon. The lowest zero that is sharp, or has little loss, is the plasmon at 10.59 eV.", "For light polarised across c, the ε₂ of the transitions between bands is already over 1 at 0.3 eV, the lowest energy that is looked at, so no onset is given. A clear window, in which it stays under 1 just above the plasmon, is looked for only where the plasmon lies under 5 eV.", "At 633 nm, by axis, ε is 2.7 + 24i across c and −7.4 + 15i along c. Depending on the polarisation, it reflects 55% across c and 61% along c, a contrast of 6 points.", "The absorption of a small sphere of it in water has no strong, clear peak between 0.5 and 5 eV, but rises to 73 μm² per μm³ by 5 eV. The sphere's plasmon needs ε₁ near −3.5 and a small ε₂.", "From 2.87 eV to 3.93 eV, ε₁ is negative for one polarisation and positive for another, and that is the widest of several such stretches. But to count as hyperbolic it has to be larger in size than ε₂ in both, and no such range is 0.05 eV wide. Within that stretch it comes nearest at 3.36 eV, where ε is −2.9 + 7.0i across c and 1.2 + 7.4i along c."]}, "run_times": {"this_property": ["r²SCAN single point with independent-particle optics (10 atoms, 256 k-points, 128-point k-mesh for the optics, 163 bands, k·p interpolation between the k-points): 2.1 min on 4 vCPUs (AMD EPYC)."]}}